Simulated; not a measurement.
{"formula": "Ti6O11(OH)2", "space_group": "C2/m", "property": "relaxed structure and formation energy", "method": {"name": "r²SCAN", "program": "dft", "known_error": "On oxides and halides in our tests, it missed measured formation enthalpies by 0.07 eV per atom and volumes by 1% on average. Its competing phases and elements may have used any of our builds. Put on one zero, their energies agreed within 0.13 meV per atom in nine of ten, but about one magnetic run in fifty ended in another state."}, "notes": ["A learned potential took the relaxation's first steps, and DFT finished it. No distortion of lower symmetry was looked for, except any that an order of spins or orbitals brings, so the crystal may be unstable against one.", "The hull is built from a list of measured and predicted phases of these elements, in the same method. Most of those were relaxed by a learned potential and then loosely by DFT, which in a few left the potential's cell as it was.", "In our tests the cohesive energies of 22 transition metals missed by 0.4 eV per atom on average, and a compound carries its elements' errors in proportion.", "A label such as Ti1 counts that element's sites, in the structure's order.", "The formation energy is relative to ω-Ti (lower in r²SCAN than its usual form), O₂ molecules and H₂ molecules.", "Our list of phases has no other structure of this formula, so none was compared.", "In a wide-gap oxide of Ti, V, Nb, Ta, Mo or W, the gap in r²SCAN is typically 0 to 15% below the measured edge of absorption, by our tests."], "structure": {"cell": {"a": 14.744, "b": 3.732, "c": 9.311, "beta": 97.46}, "sites": [["Ti", "4i", 0.1147, 0, 0.0914], ["Ti", "4i", 0.1656, 0, 0.4473], ["Ti", "4i", 0.2284, 0, 0.7712], ["O", "2a", 0, 0, 0], ["O", "4i", 0.0636, 0, 0.3009], ["O", "4i", 0.1249, 0, 0.6178], ["O", "4i", 0.1703, 0, 0.9233], ["O", "4i", 0.237, 0, 0.2505], ["O", "4i", 0.2971, 0, 0.5654], ["O", "4i", 0.357, 0, 0.8747], ["H", "4i", 0.0009, 0, 0.6859]], "relaxed_in": "r²SCAN", "before_relaxation": {"source": "a calculated one from the Materials Project", "space_group": "C2/m", "cell": {"a": 14.914, "b": 3.77, "c": 9.385, "beta": 97.62}, "sites": [["Ti", "4i", 0.1145, 0, 0.092], ["Ti", "4i", 0.1665, 0, 0.4483], ["Ti", "4i", 0.2287, 0, 0.7729], ["O", "2a", 0, 0, 0], ["O", "4i", 0.0644, 0, 0.3017], ["O", "4i", 0.1255, 0, 0.6184], ["O", "4i", 0.1698, 0, 0.9239], ["O", "4i", 0.2374, 0, 0.2485], ["O", "4i", 0.297, 0, 0.5658], ["O", "4i", 0.3575, 0, 0.8749], ["H", "4i", 0.0002, 0, 0.6869]]}}, "values": {"formation_energy_eV_per_atom": -2.964, "energy_above_hull_meV_per_atom": 36, "cohesive_energy_eV_per_atom": 6.28, "band_gap_eV": 3.43, "gap_is_direct": false, "least_direct_gap_eV": 3.45, "density_g_per_cm3": 3.25, "volume_Å3_per_atom": 12.1, "magnetic_order": "none", "dimensions_of_bonding": 3, "is_polar": false, "nearest_neighbours_Å": {"O–H": 0.97, "Ti–O": 1.75}, "neighbours": {"Ti1": "6 O (4 at 1.79 to 1.93 and 2 at 2.18 Å) [TiO₆ octahedron, uneven bonds, angles 75 to 104°]", "Ti2": "6 O at 1.77 to 2.23 Å [TiO₆ octahedron, uneven bonds, angles 77 to 108°]", "Ti3": "6 O (5 at 1.75 to 2.01 and 1 at 2.28 Å) [TiO₆ octahedron, uneven bonds, angles 76 to 104°]", "O1 and O4": "2 Ti at 1.75 to 1.86 Å (177 to 180° apart)", "O2": "1 H at 0.97 Å and 2 Ti at 1.89 and 2.18 Å (Ti–O–Ti 108°)", "O3": "2 Ti at 1.77 and 1.95 Å (109° apart)", "O5 and O6": "4 Ti at 1.95 to 2.28 Å", "O7": "3 Ti (2 at 1.93 and 1 at 2.01 Å)", "H": "1 O at 0.97 Å, facing 1 O at 2.01 Å (O–H···O 169°)"}, "shortest_distances_of_other_pairs_Å": {"Ti–Ti": 3.04}, "lowest_mixture_of_other_formulas": [{"formula": "TiO2", "space_group": "I4_1/amd", "share_of_atoms": 0.857, "formation_energy_eV_per_atom": -3.326, "structure_is_from": "the Materials Project"}, {"formula": "H2O", "space_group": "Cmc2_1", "share_of_atoms": 0.143, "formation_energy_eV_per_atom": -1.045, "structure_is_from": "the Materials Project"}], "energy_above_that_mixture_meV_per_atom": 36}, "notes_on_the_results": {"notes": ["Through its 6 O, Ti1 shares edges with 3 Ti, and corners with 4 Ti (Ti–O–Ti 151 to 180°). Through its 6 O, Ti2 shares edges with 6 Ti, and corners with 2 Ti (Ti–O–Ti 146°). Through its 6 O, Ti3 shares edges with 5 Ti, and corners with 3 Ti (Ti–O–Ti 146 to 177°).", "The TiO₂ in the mixture lies 14 meV per atom below its usual form, which is in space group P4_2/mnm (COD 9001681).", "The relaxed crystal is itself among the listed phases, one from the Materials Project, and the Materials Project or the COD lists a sample in its space group.", "No moments survive from a start with parallel spins.", "The band gap is indirect, from a point near k = (1, 0.28, 0) to the zone-boundary point k = (1, 0, 0). The least direct gap lies at a point near k = (1, 0.33, 0). Here k is in the reciprocal axes of the conventional cell."]}, "run_times": {"relaxation_and_ground_state": ["r²SCAN single point (21 atoms, 40 k-points, spin-polarised): 18 s on 4 vCPUs (AMD EPYC).", "r²SCAN single point (21 atoms, 150 k-points): 8 s on 16 vCPUs (AMD EPYC).", "r²SCAN relaxation (21 atoms, 40 k-points, 8 steps): 12 s on 16 vCPUs (AMD EPYC).", "r²SCAN single point with band energies, 2 runs (21 atoms, 40 k-points): 10 s (bands at 47 k-points) and 11 s (bands at 89 k-points) on 16 vCPUs (AMD EPYC).", "Together these used 12 vCPU-minutes."]}}